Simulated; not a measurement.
{"formula": "TmTe", "space_group": "Fm-3m", "property": "a calculation that gave no result", "of": "the optical frequencies, with the atoms that move in each", "method": {"name": "lattice dynamics at Γ, starting from the crystal as relaxed in r²SCANh", "program": "our DFT code", "in_general": "The harmonic frequencies at the zone centre of the primitive cell are calculated in the ground state's own method and magnetic order, for a metal or an insulator. They leave out the longitudinal shift, anharmonicity and the rest of the zone, so they can't show that a crystal is stable. Against 15 or more crystals' measurements, r²SCAN's and HSE06's highest frequency was typically 2 or 3% off, more if soft. Our DFT code gives the force constants, or VASP the forces on displaced atoms, from which our own scripts take them. The scripts impose the crystal's symmetry and the acoustic sum rule, and find the modes.", "caveats": ["Our PAW files hold the 4f electrons of Tm in the core, as those of a trivalent ion, so its 4f moments and levels are left out unless a method treats that shell by name. The crystal may really hold Tm²⁺, and values for the trivalent ion would then be far off through no fault of the functionals."]}, "notes": ["Its times may leave out other runs that it had begun."], "structure": {"cell": {"a": 6.042}, "sites": [["Tm", "4a", 0, 0, 0], ["Te", "4b", 0.5, 0.5, 0.5]], "relaxed_in": "r²SCANh", "starting_structure": "a measured one from the Crystallography Open Database"}, "notes_on_the_results": {"notes": ["It was stopped before it finished."]}, "run_times": {"this_calculation": ["Our DFT code, r²SCANh finite-difference Γ-point phonons with their ground state, unfinished (2 atoms, 15×15×15 k-mesh): 5.0 h on 16 vCPUs (Intel Xeon)."]}}